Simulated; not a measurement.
{"formula": "Zr4PdSn", "space_group": "P4/mcc", "property": "Bader charges", "method": {"name": "r²SCAN, with Bader's analysis of the density", "program": "our DFT code", "known_error": "In our tests on over 100 crystals, our DFT code's and VASP's mean charges of an element differed by 0.01 e in the median, and by about 0.3 e at most, in perchlorates, where our DFT code's match a calculation with all the electrons."}, "notes": ["A Bader charge is not an oxidation state: in a salt it's usually smaller, and in an alloy it also counts how the atoms share the space.", "Our own script averages the atoms' charges, and gives any maximum of the density on a bond between two like atoms of a non-metal or metalloid to those atoms.", "Electrons between the atoms, as in an electride, count as an atom's unless the density has a maximum there.", "The values leave out spin–orbit coupling."], "structure": {"cell": {"a": 6.806, "c": 5.611}, "sites": [["Zr", "8m", 0.1455, 0.3361, 0], ["Pd", "2a", 0, 0, 0.25], ["Sn", "2c", 0.5, 0.5, 0.25]], "relaxed_in": "r²SCAN", "starting_structure": "a calculated one from the Alexandria database"}, "values": {"mean_charges_e": {"Zr": 0.82, "Pd": -1.81, "Sn": -1.48}, "mean_basin_volumes_Å3": {"Zr": 19.8, "Pd": 23.8, "Sn": 27.1}}, "ground_state": {"method": "r²SCAN", "program": "our DFT code", "energy_above_hull_meV_per_atom": 79, "magnetic_order": "none"}, "run_times": {"this_property": ["Our DFT code, r²SCAN single point with Bader charges (12 atoms, 350 k-points): 53 s on 4 vCPUs (Intel Xeon)."]}}